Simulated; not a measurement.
{"formula": "InAlCl4", "space_group": "Pnma", "property": "surface energy and band edges", "of": {"face": "(1 0 0)", "termination": "Cl, with AlCl2 at 1.74 Å and In at 3.15 Å beneath it as cut"}, "method": {"name": "r²SCAN+rVV10 on a slab, with HSE06 for the band edges that are marked so", "program": "dft", "known_error": "In our tests on ten faces, ionisation energies were on average 0.4 eV off in HSE06 and 0.8 in r²SCAN, and up to 1.1 and 1.7 too low (MgO), and seven faces' affinities 0.3 and 0.4 eV off on average, and up to 0.9 and 1.2; the surface energy is untested."}, "notes": ["The band edges are the crystal's own, and leave out the face's states in the gap.", "The cut isn't flat, but goes round some atoms.", "The cut breaks 9.3 In–Cl (3.32 to 3.34 Å) bonds per nm², for the two new faces together.", "The slab is bare and stoichiometric. A learned potential (PET-OMat) chose its cut and starting positions, from which r²SCAN+rVV10 relaxed it, with its middle held. A reconstruction may have been missed.", "The remaining notes are on the crystal's structure and ground state.", "The gap of a halide in r²SCAN+rVV10 is typically 25 to 35% too narrow, by our tests."], "caution": "Some of these results are doubtful; see the notes after them.", "values": {"surface_energy_J_per_m2": null, "ionisation_energy_eV": 7.28, "electron_affinity_eV": 3.05, "ionisation_energy_hse06_eV": 7.64, "electron_affinity_hse06_eV": 2.8, "gap_at_face_eV": 4.08, "empty_surface_states_below_conduction_bottom_eV": 0.16, "tensile_surface_stress_averaged_over_directions_N_per_m": 0.1, "outer_atoms_move_out_from_slab_middle_A": {"Cl": -0.56}}, "structure": {"cell": {"a": 10.509, "b": 6.948, "c": 9.265}, "sites": [["In", "4c", 0.2013, 0.25, 0.2249], ["Al", "4c", 0.0667, 0.25, 0.6874], ["Cl", "4c", 0.2406, 0.25, 0.566], ["Cl", "4c", 0.4014, 0.25, 0.9473], ["Cl", "8d", 0.0667, 0.0011, 0.8247]], "relaxed_in": "r²SCAN+rVV10", "starting_structure": "a measured one from the Crystallography Open Database", "slab": {"atoms": 72, "thickness_A": 31.5, "surface_cell": {"a": 6.95, "b": 9.26, "gamma": 90.0}}}, "ground_state": {"method": "r²SCAN+rVV10", "program": "dft", "energy_above_hull_meV_per_atom": 0, "magnetic_order": "none"}, "notes_on_the_results": {"notes": ["Relaxed in a learned potential, the crystal would itself distort in this face's cell. That may have lowered the surface energy by up to 0.03 J/m², so it isn't given as a value. The slab's free planes may have distorted too, so its other values are less sure.", "Another cut of this face, which the learned potential puts about as low or lower, wasn't calculated to the end or failed a check.", "The remaining notes are on the crystal's structure and ground state.", "Its volume ends 5% smaller than in the measured structure from which it began, which is beyond the usual error."]}, "run_times": {"this_property": ["The learned potential PET-OMat, first guess at the structure, which DFT may not use (24 atoms): 12 s on 4 vCPUs (Intel Xeon).", "The learned potential PET-OMat, screening and relaxations of candidate slabs, 4 runs: from 2.1 min (at most 128 atoms, 1 face) to 9.6 min (at most 128 atoms, 12 faces) on 16 vCPUs, summing to 18 min.", "r²SCAN+rVV10 relaxation in a fixed cell, 9 runs (cell with vacuum): from 18 s (48 atoms, 6 k-points, 6 steps) to 3.1 min (120 atoms, 2 k-points, 8 steps) on 16 vCPUs, summing to 9.9 min.", "r²SCAN+rVV10 single point, 14 runs: from 12 s (24 atoms, 36 k-points) to 1.8 min (120 atoms, 6 k-points, cell with vacuum) on 16 vCPUs, summing to 8.1 min.", "r²SCAN+rVV10 single point, 2 runs (24 atoms): 29 s (3×3×3 k-mesh) and 54 s (18 k-points) on 4 vCPUs (Intel Xeon).", "r²SCAN+rVV10 single point with band energies, 4 runs (cell with vacuum): from 62 s (72 atoms, 6 k-points, bands at 14 k-points) to 4.0 min (120 atoms, 6 k-points, bands at 12 k-points) on 16 vCPUs, summing to 8.3 min.", "r²SCAN+rVV10 single point with band energies (24 atoms, 12 k-points, bands at 1 k-point): 26 s on 4 vCPUs (Intel Xeon).", "HSE06 single point with band energies (24 atoms, 12 k-points, bands at 2 k-points): 13 s on 32 vCPUs (AMD EPYC).", "HSE06 single point, 4 runs (cell with vacuum): from 61 s (48 atoms, 4 k-points) to 2.1 min (72 atoms, 2 k-points) on 16 vCPUs (Intel Xeon), summing to 6.4 min.", "Together these used 14 vCPU-hours.", "These runs were for 5 cuts of its faces together."]}}